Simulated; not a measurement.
{"formula": "Ag2CdGeS4", "space_group": "Pmn2_1", "property": "point defect", "of": {"defect": "N on S's site", "site": ["S", "2a", 0, 0.3809, 0.8657]}, "method": {"name": "r²SCAN supercell at one k-point, searched from several starting structures in PBEsol, corrected for its size, and set against HSE06's band edges", "program": "VASP 6.6.1, with our DFT code for the band edges and the permittivity, and pydefect 0.10.1 for the correction", "known_error": "Twenty-four acceptors' levels were 0.26 eV from measured ones on average, and mostly too deep; formation energies were 0.5 eV off for Schottky and Frenkel pairs, nearly all in halides, and a like calculation of neutral oxygen vacancies was 0.8 eV off."}, "notes": ["N₂ is taken as no richer than at 1000 K and 1 bar, and all else is at 0 K.", "The remaining notes are on the crystal's structure and ground state.", "r²SCAN puts Cu's and Ag's filled d levels too high, so such a compound's gap is typically 0.6 to 1.1 eV too narrow, and can close."], "caution": "Some of these results are doubtful; see the notes after them.", "values": {"host_band_gap_eV": 1.76, "stable_charges": [0, -1], "transition_levels": [{"charges": "0/-1", "above_valence_band_eV": 0.8, "below_conduction_band_eV": 0.95}], "formation_energy_with_fermi_level_at_valence_band_top_eV": {"+1": 3.47, "0": 3.07, "-1": 3.87}, "formation_energy_with_fermi_level_in_mid_gap_eV": 3.0, "growth_for_these_energies": {"favours_the_defect": "most", "chemical_potentials_from_elements_at_0_K_eV": {"N": -1.03, "S": -0.65}, "in_equilibrium_with": ["elemental Ag", "elemental Ge", "N₂ gas at 1000 K and 1 bar", "solid CdS from the Materials Project"]}, "unpaired_electrons": {"0": 1, "-1": 0}}, "structure": {"cell": {"a": 7.79, "b": 7.096, "c": 6.656}, "sites": [["Ag", "4b", 0.242, 0.1725, 0], ["Cd", "2a", 0, 0.3583, 0.4812], ["Ge", "2a", 0, 0.6734, 0.9847], ["S", "2a", 0, 0.3809, 0.8657], ["S", "2a", 0, 0.68, 0.319], ["S", "4b", 0.2317, 0.8308, 0.8778]], "relaxed_in": "r²SCAN", "starting_structure": "a calculated one from the Materials Project"}, "ground_state": {"method": "r²SCAN", "program": "our DFT code", "energy_above_hull_meV_per_atom": 0, "magnetic_order": "none"}, "notes_on_the_results": {"notes": ["Charges from +1 to −1 were calculated, in a supercell of 48 atoms whose images lie 9.7 Å apart. There, at one mean-value k-point, away from Γ, VASP relaxed ten defect structures with PBEsol, and then, with r²SCAN, the best at each charge that the defect held. A relaxation stops, often at its first step in the second functional, once it is predicted to gain under 4 meV more in the first or 8 meV in the second, and that gain is counted. One that runs out of steps may have up to 50 meV left. The size correction (after Kumagai and Oba) uses a static permittivity of 8.6 to 9.6 by axis. Of three sites it is on the one that is lowest at a charge of −1, by 0.02 and 0.10 eV in PBEsol. Its other charges were started only there, and on another site its levels may differ.", "Aligned by the mean electrostatic potential, HSE06's valence-band top lies 0.47 eV below r²SCAN's, and its conduction-band bottom 0.21 eV above r²SCAN's, whose gap is 1.07 eV with the supercell's settings. Unless it is said below, a deep level stays put while those edges move, so its depth changes by that edge's shift.", "No positive state was found to be stable in the gap (though the crossing (+1/0) lies only 0.40 eV inside the valence band).", "At a charge of −1, it has 1 Ge at 1.79 Å, 1 Cd at 2.18 Å and 2 Ag at 2.23 Å, where S had 1 Ge at 2.22 Å, 2 Ag at 2.56 Å and 1 Cd at 2.56 Å. At a charge of 0, with one unpaired electron and 71% of the atoms' spin on one N and two Ag, it has 1 Ge at 1.85 Å, 2 Ag at 2.18 Å and 1 Cd at 2.25 Å, where S had 1 Ge at 2.22 Å, 2 Ag at 2.56 Å and 1 Cd at 2.56 Å.", "At a charge of +1 it or the atoms near it can rearrange, but the best such structure that was found misses being stable by 0.40 eV where it comes nearest: it has 1 S at 1.85 Å, 1 Ge at 1.87 Å, 1 Cd at 2.29 Å and 1 Ag at 2.33 Å, where S had 1 Ge at 2.22 Å, 2 Ag at 2.56 Å and 1 Cd at 2.56 Å, and lies 1.0 Å off the site, and one S atom has moved 1.0 Å towards the defect's site.", "The following capture's numbers are only for information, and aren't settled, since its level may in truth be shallow. At a charge of 0 the defect can capture an electron from the conduction-band bottom, which frees 0.95 eV. The atoms then move, by 5.6 amu^½ Å in mass-weighted distance, and give 0.28 eV to phonons, so the emission peaks at 0.68 eV. Of that relaxation, 0.08 eV is the correction for the cell's size, mostly for the ions' polarisation beyond it. The motion and its forces are only those within the cell. By the forces that set off that motion, the phonons' mean energy is 39 meV, and so the Huang–Rhys factor is 7.2. That makes the band 0.24 eV wide at half its height in the cold, and 0.31 eV at 300 K. The two states' parabolas cross 0.41 eV up, which is the classical barrier to capture without light. Any error in HSE06's gap passes into these energies.", "The depth of the level (0/−1) is nearly all the valence-band top's move to HSE06's and the size correction, so it may in truth be shallow. Only the nearest neighbours are listed, so longer bonds may be left out.", "Another form of this crystal is 3 meV per atom lower, so this one may be unstable to a distortion that this supercell can't hold."]}, "run_times": {"this_property": ["Our DFT code, r²SCAN single point (16 atoms, 36 k-points): 12 s on 4 vCPUs (AMD EPYC).", "Our DFT code, HSE06 single point (16 atoms, 54 k-points): 1.9 min on 16 vCPUs (AMD EPYC).", "Our DFT code, r²SCAN single point with band energies (16 atoms, 54 k-points, bands at 4 k-points): 22 s on 4 vCPUs (AMD EPYC).", "Our DFT code, r²SCAN DFPT Γ-point phonons, permittivity and Born charges with their ground state (16 atoms, 72 k-points, 294-point k-mesh for the density and further k-points of its own for the field's response): 6.5 min on 16 vCPUs (Intel Xeon).", "pydefect, finite-size charge corrections, 16 runs: 2 to 3 s each on 4 vCPUs, summing to 33 s.", "Its runs, timed or not, include those on the perfect crystal, and any on an element, but not those behind its hull of competing phases."]}}